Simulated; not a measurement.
{"formula": "MnMoO3(SeO3)·H2O", "space_group": "P-1", "property": "electric field gradients and quadrupole couplings", "method": {"name": "r²SCAN+U (U = 1.7 eV on Mn and 2.7 eV on Mo)", "program": "dft", "known_error": "In our tests on 74 crystals, none a known magnet or with a U, 83 quadrupole couplings lay typically 10% from the measured ones, but small ones can be far off, and in four salts with nearly degenerate d orbitals Fe's Mössbauer splittings were mostly 1.6 to 3 times too large."}, "notes": ["The gradients are for atoms at rest. Vzz is the tensor's principal value of largest size. A coupling is the size of eQVzz/h, for the isotope's tabulated quadrupole moment Q (Stone, IAEA, INDC(NDS)-0833, 2021). A site's number counts its element's sites in the structure's order.", "The gradients are those of the magnetic state, whose order, uneven filling of the orbitals or slight distortion can give a site a gradient or an asymmetry that the structure's symmetry forbids. Where it makes a site's atoms differ, the largest is given. An NQR line leaves out the hyperfine field of that order, which would split it.", "Our tests had no ²H. Where water or a CH₃, NH₃ or NH₄ group turns, a measured coupling is an average, and can be far smaller.", "The remaining notes are on the crystal's structure and ground state.", "In our tests on oxides of divalent Mn or Ni, the gap in r²SCAN with a U was mostly too narrow, by up to 1.8 eV.", "r²SCAN+U can choose the wrong magnetic order, or give one to a crystal that really has none."], "caution": "Some of these results are doubtful; see the notes after them.", "values": {"sites": {"Mn1": {"Vzz_1e21_V_per_m2": -5.45, "asymmetry": 0.91, "Vzz_axis": "towards a neighbouring O", "isotope": "55Mn", "quadrupole_coupling_size_MHz": 43.5, "highest_NQR_line_MHz": 11.7}, "Mn2": {"Vzz_1e21_V_per_m2": -3.39, "asymmetry": 0.28, "Vzz_axis": "towards a neighbouring O", "isotope": "55Mn", "quadrupole_coupling_size_MHz": 27.0, "highest_NQR_line_MHz": 7.98}, "Mo": {"Vzz_1e21_V_per_m2": 8.02, "asymmetry": 0.32, "isotope": "95Mo", "quadrupole_coupling_size_MHz": 4.27, "highest_NQR_line_MHz": 1.26}, "H1": {"Vzz_1e21_V_per_m2": 3.53, "asymmetry": 0.12, "isotope": "2H", "quadrupole_coupling_size_MHz": 0.244, "highest_NQR_line_MHz": 0.19}, "H2": {"Vzz_1e21_V_per_m2": 3.39, "asymmetry": 0.12, "isotope": "2H", "quadrupole_coupling_size_MHz": 0.234, "highest_NQR_line_MHz": 0.183}, "Se": {"Vzz_1e21_V_per_m2": -37.2, "asymmetry": 0.49}, "O1": {"Vzz_1e21_V_per_m2": 2.01, "asymmetry": 0.97, "isotope": "17O", "quadrupole_coupling_size_MHz": 1.24, "highest_NQR_line_MHz": 0.33}, "O2": {"Vzz_1e21_V_per_m2": -3.85, "asymmetry": 0.54, "isotope": "17O", "quadrupole_coupling_size_MHz": 2.39, "highest_NQR_line_MHz": 0.681}, "O3": {"Vzz_1e21_V_per_m2": 13.2, "asymmetry": 0.3, "isotope": "17O", "quadrupole_coupling_size_MHz": 8.16, "highest_NQR_line_MHz": 2.4}, "O4": {"Vzz_1e21_V_per_m2": -2.01, "asymmetry": 0.74, "isotope": "17O", "quadrupole_coupling_size_MHz": 1.24, "highest_NQR_line_MHz": 0.343}, "O5": {"Vzz_1e21_V_per_m2": 13.7, "asymmetry": 0.38, "isotope": "17O", "quadrupole_coupling_size_MHz": 8.45, "highest_NQR_line_MHz": 2.47}, "O6": {"Vzz_1e21_V_per_m2": -14.0, "asymmetry": 0.7, "isotope": "17O", "quadrupole_coupling_size_MHz": 8.66, "highest_NQR_line_MHz": 2.41}, "O7": {"Vzz_1e21_V_per_m2": 12.4, "asymmetry": 0.59, "isotope": "17O", "quadrupole_coupling_size_MHz": 7.68, "highest_NQR_line_MHz": 2.17}}}, "structure": {"cell": {"a": 5.012, "b": 6.766, "c": 9.058, "alpha": 91.84, "beta": 96.97, "gamma": 110.09}, "sites": [["Mn", "1a", 0, 0, 0], ["Mn", "1h", 0.5, 0.5, 0.5], ["Mo", "2i", 0.2049, 0.9072, 0.6034], ["H", "2i", 0.398, 0.3775, 0.1343], ["H", "2i", 0.4563, 0.7262, 0.9838], ["Se", "2i", 0.1474, 0.6909, 0.2444], ["O", "2i", 0.1462, 0.9682, 0.7804], ["O", "2i", 0.1574, 0.1873, 0.5086], ["O", "2i", 0.223, 0.7866, 0.0816], ["O", "2i", 0.2637, 0.668, 0.6084], ["O", "2i", 0.3386, 0.5322, 0.276], ["O", "2i", 0.3662, 0.2705, 0.0527], ["O", "2i", 0.3723, 0.9116, 0.3756]], "relaxed_in": "r²SCAN+U (U = 1.7 eV on Mn and 2.7 eV on Mo)", "starting_structure": "a calculated one from the Materials Project"}, "ground_state": {"method": "r²SCAN+U", "program": "dft", "energy_above_hull_meV_per_atom": 0, "magnetic_order": "ferrimagnetic"}, "notes_on_the_results": {"notes": ["By Löwdin's projections, Mn1's d orbitals hold 5.17 electrons, and dxy + dx²−y² − (dxz + dyz)/2 − dz² is −0.03, with z along the axis of Vzz; Mn2's d orbitals hold 5.16 electrons, and dxy + dx²−y² − (dxz + dyz)/2 − dz² is −0.02, with z along the axis of Vzz. These counts move charge from anions to cations, so they compare only between sites with like neighbours, and to about 0.03 electron. A positive imbalance makes Vzz more positive, but uneven p orbitals, which aren't counted, often outweigh it.", "Where the asymmetry is near 1, Vzz's sign and axis say little.", "The remaining notes are on the crystal's structure and ground state.", "Its opposed Mn moments are equal, as in an antiferromagnet, and it counts as ferrimagnetic only because no symmetry relates their sites."]}, "run_times": {"this_property": ["r²SCAN+U single point with electric field gradients (24 atoms, 160 k-points, spin-polarised): 63 s on 16 vCPUs (AMD EPYC).", "r²SCAN+U single point (24 atoms, 160 k-points, spin-polarised): 71 s on 16 vCPUs (AMD EPYC).", "Together these used 36 vCPU-minutes."]}}